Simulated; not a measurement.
{"formula": "Ba3P2", "space_group": "I-42d", "property": "orbital make-up of the electronic states", "method": {"name": "r²SCAN+rVV10, with Löwdin's projections of the states", "program": "our DFT code", "known_error": "In our tests on 61 crystals, our DFT code and VASP agreed within 0.05 eV on a centre and 1 point on a share nine times in ten, but another choice of orbitals often changes a share by 10 to 60% of itself, and typically moves a centre by 0.1 eV, or by 0.3 for an early metal's d and 0.7 for a metal's p."}, "notes": ["Our DFT code projects the states on free atoms' orbitals, made orthogonal by Löwdin's method, and our own script averages over energy, so counts and shares are approximate.", "A shell's centre is the mean energy of the middle 80% of its filled states, over all its element's atoms, and its marks are the means around their 10% and 90% points. Its count includes its share of the bonds, so a formally empty shell has one too.", "Energies are from the valence-band top, and states are counted down to −17 eV. A shell may have gaps between its marks, so its centre is a mean and needn't be a level. Weight in a distant band can pull a mark far out, and the centre too.", "The shares of the highest filled and the lowest empty state are means over any states that are degenerate with them. Those within 0.3 eV can differ, since a flatter band nearby can outweigh that state.", "The rest of the states lies in shells that aren't named, such as most elements' outer s, or in no orbital, as between the atoms. Most metals' empty p shells aren't projected on, so their neighbours' counts and shares take in part of that weight.", "The empty d shell of Ba is projected on for the shares, and not for the counts.", "The d shell of Ba is wide enough to take in part of the neighbours' states, so its weight in the filled states can be too high.", "These states are calculated without spin–orbit coupling, which would split Ba 5p."], "caution": "The crystal's structure or ground state is in some doubt; see the notes after the results.", "structure": {"cell": {"a": 9.775, "c": 29.275}, "sites": [["Ba", "16e", 0.0633, 0.1862, 0.0653], ["Ba", "16e", 0.0692, 0.188, 0.3909], ["Ba", "16e", 0.0851, 0.1622, 0.7319], ["P", "8c", 0, 0, 0.1652], ["P", "8d", 0.3783, 0.25, 0.125], ["P", "16e", 0.138, 0.2399, 0.2885]], "relaxed_in": "r²SCAN+rVV10", "starting_structure": "a calculated one from the Materials Project"}, "values": {"filled_shells": {"Ba 5p": {"electrons_per_atom": 6.0, "centre_eV": -13.11, "lower_mark_eV": -13.7, "upper_mark_eV": -12.6}, "P 3p": {"electrons_per_atom": 4.9, "centre_eV": -0.9, "lower_mark_eV": -1.7, "upper_mark_eV": -0.3}}, "shares_within_0.3_eV_of_the_valence_band_top_percent": {"P 3p": 77, "Ba 5d": 18, "the rest": 6}, "shares_within_0.3_eV_of_the_conduction_band_bottom_percent": {"Ba 5d": 58, "P 3p": 14, "the rest": 28}, "shares_of_the_highest_filled_state_percent": {"P 3p": 81, "Ba 5d": 14, "the rest": 5}, "shares_of_the_lowest_empty_state_percent": {"Ba 5d": 51, "P 3p": 13, "the rest": 37}}, "ground_state": {"method": "r²SCAN+rVV10", "program": "our DFT code", "energy_above_hull_meV_per_atom": 0, "magnetic_order": "none"}, "notes_on_the_results": {"notes": ["The highest energy at which Ba 5p holds most of the states is −12.60 eV, and the next band begins 3.90 eV above that.", "The remaining notes are on the crystal's structure and ground state.", "Learned potentials relaxed some other structures of this formula and put them higher, and DFT didn't calculate them, so one may still be lower.", "In r²SCAN+rVV10, a gap as narrow as this crystal's is often half the real one, or less."]}, "run_times": {"this_property": ["Our DFT code, r²SCAN+rVV10 single point with density of states, 2 runs (40 atoms, 4×4×4 k-mesh, 6×6×6 k-mesh for the density of states): 6.7 to 7.0 min each on 16 vCPUs (AMD EPYC).", "Of these, the runs added for the analysis of the shells (methods run: r²SCAN+rVV10) used 1.8 vCPU-hours.", "Of these, the runs added for the analysis of the band edges (methods run: r²SCAN+rVV10) used 1.9 vCPU-hours.", "A calculation may also rest on runs that weren't added for it."]}}